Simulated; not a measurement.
{"formula": "SrP2", "space_group": "P2_1/c", "property": "point defect", "of": {"defect": "Ge on P's site", "site": ["P", "4e", 0.4309, 0.6017, 0.2831]}, "method": {"name": "r²SCAN supercell at one k-point, searched from several starting structures in PBEsol, corrected for its size, and set against HSE06's band edges", "program": "VASP 6.6.1, with our DFT code for the band edges and the permittivity, and pydefect 0.10.1 for the correction", "known_error": "Twenty-four acceptors' levels were 0.26 eV from measured ones on average, and mostly too deep; formation energies were 0.5 eV off for Schottky and Frenkel pairs, nearly all in halides, and a like calculation of neutral oxygen vacancies was 0.8 eV off."}, "notes": ["Charges from +1 to −1 were calculated, in a supercell of 54 atoms whose images lie 9.9 Å apart. There, at one mean-value k-point, away from Γ, VASP relaxed nine defect structures with PBEsol, and then, with r²SCAN, the best at each charge that the defect held. A relaxation stops, often at its first step in the second functional, once it is predicted to gain under 4 meV more in the first or 8 meV in the second, and that gain is counted. One that runs out of steps may have up to 50 meV left. The size correction (after Kumagai and Oba) uses a static permittivity of 13.2 to 17.2 by axis. Of three sites it is on the one that is lowest at a charge of −1, by 0.08 and 0.13 eV in PBEsol. Its other charges were started only there, and on another site its levels may differ.", "Only the nearest neighbours are listed, so longer bonds may be left out."], "structure": {"cell": {"a": 6.152, "b": 11.947, "c": 7.499, "beta": 126.8}, "sites": [["Sr", "2a", 0, 0, 0], ["Sr", "4e", 0.2907, 0.1667, 0.6869], ["P", "4e", 0.1609, 0.6932, 0.3326], ["P", "4e", 0.2912, 0.6319, 0.9345], ["P", "4e", 0.4309, 0.6017, 0.2831]], "relaxed_in": "r²SCAN", "starting_structure": "a calculated one from the Materials Project"}, "values": {"host_band_gap_eV": 1.45, "stable_charges": [1, 0, -1], "transition_levels": [{"charges": "+1/0", "above_valence_band_eV": 0.29, "below_conduction_band_eV": 1.16}, {"charges": "0/-1", "above_valence_band_eV": 0.75, "below_conduction_band_eV": 0.7}], "formation_energy_with_fermi_level_at_valence_band_top_eV": {"+1": 0.71, "0": 1.0, "-1": 1.76}, "formation_energy_with_fermi_level_in_mid_gap_eV": 1.0, "growth_for_these_energies": {"favours_the_defect": "most", "chemical_potentials_from_elements_at_0_K_eV": {"Ge": -0.25, "P": -0.27}, "in_equilibrium_with": ["solid Sr₃Ge₂P₄ from the Materials Project"]}, "unpaired_electrons": {"+1": 0, "0": 1, "-1": 0}, "capture_of_a_carrier": {"charge_before": -1, "captures": "hole", "zero_phonon_line_eV": 0.75, "relaxation_energy_eV": 0.23, "mean_phonon_energy_meV": 21, "huang_rhys_factor": 11.0, "classical_barrier_to_nonradiative_capture_eV": 0.3, "emission_peak_if_radiative_eV": 0.52, "emission_width_at_300_K_eV": 0.26}}, "ground_state": {"method": "r²SCAN", "program": "our DFT code", "energy_above_hull_meV_per_atom": 0, "magnetic_order": "none"}, "notes_on_the_results": {"notes": ["Aligned by the mean electrostatic potential, HSE06's valence-band top lies 0.29 eV below r²SCAN's, and its conduction-band bottom 0.11 eV above r²SCAN's, whose gap is 1.05 eV with the supercell's settings. Unless it is said below, a deep level stays put while those edges move, so its depth changes by that edge's shift.", "At a charge of −1, it has 2 P at 2.35 to 2.43 Å, where P had 2 P at 2.20 to 2.24 Å. At a charge of 0, with one unpaired electron and 41% of the atoms' spin on one Ge, it has 2 P at 2.34 to 2.37 Å, where P had 2 P at 2.20 to 2.24 Å. At a charge of +1, it has 2 P at 2.30 Å, where P had 2 P at 2.20 to 2.24 Å, and lies 0.3 Å off the site.", "At a charge of −1 the defect can capture a hole from the valence-band top, which frees 0.75 eV. The atoms then move, by 2.3 amu^½ Å in mass-weighted distance, and give 0.23 eV to phonons, so the emission peaks at 0.52 eV. Of that relaxation, 0.09 eV is the correction for the cell's size, mostly for the ions' polarisation beyond it. The motion and its forces are only those within the cell. By the forces that set off that motion, the phonons' mean energy is 21 meV, and so the Huang–Rhys factor is 11. That makes the band 0.16 eV wide at half its height in the cold, and 0.26 eV at 300 K. The two states' parabolas cross 0.30 eV up, which is the classical barrier to capture without light. Any error in HSE06's gap passes into these energies. Stiff modes rule the phonons' mean energy, so the Huang–Rhys factor is a lower bound. In our tests in GaN, this method's emission peaks were 0.15 to 0.9 eV too low.", "The remaining notes are on the crystal's structure and ground state.", "At its size, the gap in r²SCAN is typically 20 to 40% too narrow, by our tests, and can be under half the real one."]}, "run_times": {"this_property": ["Our DFT code, r²SCAN single point (18 atoms, 20 k-points): 11 s on 4 vCPUs (AMD EPYC).", "Our DFT code, HSE06 single point with band energies (18 atoms, 40 k-points, bands at 5 k-points): 1.8 min on 32 vCPUs (AMD EPYC).", "Our DFT code, r²SCAN single point with band energies (18 atoms, 48 k-points, bands at 4 k-points): 16 s on 4 vCPUs (AMD EPYC).", "Our DFT code, r²SCAN DFPT Γ-point phonons, permittivity and Born charges with their ground state (18 atoms, 60 k-points, further k-points of its own for the field's response): 1.9 min on 16 vCPUs (AMD EPYC).", "pydefect, finite-size charge corrections, 19 runs: 2 to 6 s each on 4 vCPUs, summing to 57 s.", "Its runs, timed or not, include those on the perfect crystal, and any on an element, but not those behind its hull of competing phases."]}}